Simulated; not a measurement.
{"material": "amorphous Ga₇₈Si₂₂ oxide", "family": "amorphous oxide semiconductors", "design": {"base": "Ga", "second": "Si", "second_percent": 22, "third": null, "third_percent": 0, "fourth": null, "fourth_percent": 0}, "nominal_atomic_percent": {"Ga": 29.89, "O": 61.69, "Si": 8.43}, "method": "The learned potential PET-MAD-S 1.6 cooled 6 melts of about 100 atoms (starting temperature 3400 to 4000 K) at 76 to 89 K/ps, with its pressure corrected to DFT's, to 45% of their starting temperature, and then to 300 K in a few ps. r²SCAN+rVV10 then relaxed each glass's atoms and volume at 0 K. Springs kept the hot anions from pairing. So fast a quench leaves more disorder than a real glass has, and the composition may really crystallise or unmix. VASP then calculated the cells in r²SCAN+rVV10 at one k-point, without spin. A cell counts as relaxed if no force is over 0.15 eV/Å. A learned potential proposes how the ions follow a strain or a field, and directions in which it slides are pinned. That can leave one cell's modulus a fifth too high. The moduli are Voigt's averages, an upper bound. Neighbours are counted within 1.32 times the cation's usual distance to its three nearest anions, and their means are over the cations. The mean bond length averages each kind of bond's median. The formation energy is from the elements' crystals and molecules, whose runs had their own cutoff and k-meshes, with no correction. The electrons' responses are plain r²SCAN's. The spectrum is of independent electrons on a finer mesh, with the empty bands raised by HSE06's shift. Tauc's line is fitted where α is 30,000 to 200,000 per cm, and no gap is given where it ends well below the cells' lowest transitions. The index is at 633 nm, from ε∞ in a finite field, with that spectrum's dispersion.", "check_against_measurements": {"summary": "Against measurements on dense films and bulk glasses of oxides and oxynitrides, this method's mean error, and its root-mean-square error in a change, were: density 1% low and 5% (45 cases); Young's modulus 18% low and 21% (29 cases); index 1% high and 3% (34 cases); dielectric constant κ 3% low and 37% (76 cases); Tauc gap 13% low and 23% (31 cases, and 1 with no value). Over amorphous materials of all sorts, they were 1% high and 2% for 50 bond lengths, and 1% high and 13% for 53 coordination numbers. No formation energy or thermal conductivity was compared.", "properties": {"density": {"bar": "met", "least_change_taken_as_resolved": "12%"}, "Young's modulus": {"bar": "missed, with an error in a change of 21% (23% among films), against a bar of 11% and 64% for predicting no change", "least_change_taken_as_resolved": "26%"}, "refractive index": {"bar": "missed, with an error in a change of 4.1% among films, against a bar of 3.5% and 19% for predicting no change", "least_change_taken_as_resolved": "7%"}, "dielectric constant κ": {"bar": "missed, with an error in a change of 37% (45% among films), against a bar of 15% and 90% for predicting no change", "least_change_taken_as_resolved": "57%"}, "mean bond length": {"bar": "missed, with an error in a change of 2.7% among films, against a bar of 2% and 22% for predicting no change", "least_change_taken_as_resolved": "4%"}, "mean coordination number": {"bar": "missed, with an error in a change of 13% (15% among films), against a bar of 10% and 69% for predicting no change", "least_change_taken_as_resolved": "17%"}}}, "density_g_per_cm3": {"mean": 4.347, "standard_error": 0.042, "cells": 6}, "youngs_modulus_gpa": {"mean": 88.905, "standard_error": 4.153, "cells": 6}, "refractive_index": {"mean": 1.764, "standard_error": 0.008, "cells": 4}, "static_dielectric_constant": {"mean": 9.081, "standard_error": 0.255, "cells": 4}, "mean_coordination": {"mean": 4.398, "standard_error": 0.046, "cells": 6}, "mean_bond_length_angstrom": {"mean": 1.835, "standard_error": 0.003, "cells": 6}, "formation_energy_ev_per_atom": {"mean": -2.205, "standard_error": 0.005, "cells": 6}, "reuss_lower_bound_on_youngs_modulus_gpa": 81.641, "neighbours": {"Ga": {"O": {"number": 4.494, "median_distance_angstrom": 1.888}}, "O": {"Ga": {"number": 2.175, "median_distance_angstrom": 1.888}, "Si": {"number": 0.556, "median_distance_angstrom": 1.63}}, "Si": {"O": {"number": 4.059, "median_distance_angstrom": 1.63}}}, "notes_on_the_results": {"remarks": ["HSE06's highest filled and lowest empty levels at Γ, which may be a defect's, lie 3.93, 4.06, 3.80, 3.68 eV apart in the cells. It puts the six levels on each side of the gap 1.26 eV further apart, on average, than r²SCAN does.", "No Tauc gap is given, since the fitted line ends below the cells' lowest transitions.", "The cells' own indices are 1.752, 1.782, 1.749, 1.773, and those cells' mean density is 4.365 g/cm³."]}, "run_times": ["melt and quench on the learned potential PET-MAD-S 1.6, 3 runs (99 atoms): 1,923 to 3,446 s each on 16 vCPUs (AMD EPYC, Intel Xeon).", "r²SCAN+rVV10 relaxation in VASP, 6 runs (99 to 102 atoms): 546 to 1,692 s each on 16 vCPUs (AMD EPYC, Intel Xeon).", "r²SCAN response to a field in VASP, 4 runs (99 to 102 atoms): 1,362 to 1,978 s each on 16 vCPUs (AMD EPYC, Intel Xeon).", "r²SCAN+rVV10 force constants in VASP, 4 runs (99 to 102 atoms): 1,032 to 1,287 s each on 16 vCPUs (AMD EPYC, Intel Xeon).", "r²SCAN+rVV10 elastic constants in VASP, 6 runs (99 to 102 atoms): 1,612 to 2,698 s each on 16 vCPUs (AMD EPYC, Intel Xeon).", "HSE06 levels in VASP, 4 runs (99 to 102 atoms): 199 to 315 s each on 16 vCPUs (AMD EPYC, Intel Xeon).", "r²SCAN optical spectrum in VASP, 4 runs (99 to 102 atoms): 1,307 to 1,880 s each on 16 vCPUs (AMD EPYC, Intel Xeon).", "melt and quench on the learned potential PET-MAD-S 1.6 (with VASP's single points, to correct its pressure), 3 runs (102 atoms): 2,881 to 4,160 s each on 16 vCPUs (AMD EPYC)."]}